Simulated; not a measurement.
{"formula": "K2Sm2NpSe6", "space_group": "C2/m", "property": "relaxed structure and formation energy", "method": {"name": "r²SCAN+rVV10", "program": "Our DFT code, and our DFT code for spin–orbit coupling", "known_error": "On compounds of Pa to Cm in our tests, with or without rVV10, it missed over 50 measured formation enthalpies by 0.07 to 0.08 eV per atom and 147 volumes by 2.2% on average."}, "notes": ["A learned potential took the relaxation's first steps, and DFT finished it. No distortion of lower symmetry was looked for, except any that an order of spins or orbitals brings, so the crystal may be unstable against one.", "The values with spin–orbit coupling rest on a further run, with no atom moved and the spins started along c. All the others leave it out. With Pa to Cm we haven't tested the coupling's effect on the formation energy against measurement, and it can differ much between functionals and between programs.", "The hull is built from a list of measured and predicted phases of these elements, in the same method. Most of those were relaxed by a learned potential and then loosely by DFT, which in a few left the potential's cell as it was.", "A label such as Se1 counts that element's sites, in the structure's order.", "Our list of phases has no other structure of this formula, so none was compared.", "Sm is calculated as trivalent, with its 4f electrons held in the core, so their moment and levels are left out. Its PAW file is pslibrary's, regenerated with an added f projector that was set by agreement with VASP.", "A partly filled 5f shell has several states in r²SCAN, and a calculation can end in one that is up to 0.1 eV per atom above the lowest, with another gap and another ranking of the magnetic orders.", "The moments on neptunium are the spins alone, without the orbital moment, which opposes the spin and is usually as large or larger. The real moments on neptunium, and their order, may be quite different, or they may vanish.", "Neptunium has no stable isotope, so this crystal is radioactive.", "With spin–orbit coupling a gap in r²SCAN+rVV10 is usually too narrow, so it needn't be nearer the real one than the gap without.", "r²SCAN+rVV10 can choose the wrong magnetic order, or give one to a crystal that really has none."], "values": {"formation_energy_eV_per_atom": -1.909, "energy_above_hull_meV_per_atom": 28, "band_gap_eV": 1.44, "gap_is_direct": true, "least_direct_gap_eV": 1.44, "density_g_per_cm3": 5.16, "volume_Å3_per_atom": 31.86, "magnetic_order_without_4f_moments": "antiferromagnetic", "kind_of_order_is_decided_in_this_method": true, "net_moment_without_4f_moments_μB_per_formula_unit": 0.0, "formation_energy_with_spin_orbit_eV_per_atom": -1.907, "band_gap_with_spin_orbit_eV": 1.26, "dimensions_of_bonding": 3, "is_polar": false, "nearest_neighbours_Å": {"Np–Se": 2.83, "Sm–Se": 2.92, "K–Se": 3.3}, "neighbours": {"K": "6 Se (4 at 3.30 and 2 at 3.32 Å) [KSe₆ octahedron, angles 77 to 102°]", "Sm": "6 Se (4 at 2.92 and 2 at 2.93 Å) [SmSe₆ octahedron, angles 85 to 94°]", "Np": "6 Se (2 at 2.83 and 4 at 2.84 Å) [NpSe₆ octahedron]", "Se1": "1 Np at 2.83 Å, 2 Sm at 2.92 Å and 2 K at 3.30 Å", "Se2": "1 Np at 2.84 Å, 2 Sm at 2.92 and 2.93 Å and 2 K at 3.30 and 3.32 Å"}, "lowest_mixture_of_other_formulas": [{"formula": "KSmSe2", "space_group": "R-3m", "share_of_atoms": 0.727, "formation_energy_eV_per_atom": -2.047, "structure_is_from": "the Materials Project"}, {"formula": "NpSe2", "space_group": "Pbcm", "share_of_atoms": 0.273, "formation_energy_eV_per_atom": -1.643, "structure_is_by_analogy": true}], "energy_above_that_mixture_meV_per_atom": 28}, "structure": {"cell": {"a": 7.288, "b": 12.571, "c": 8.038, "beta": 107.86}, "sites": [["K", "4g", 0, 0.1697, 0], ["Sm", "4h", 0, 0.3337, 0.5], ["Np", "2c", 0, 0, 0.5], ["Se", "4i", 0.2533, 0, 0.294], ["Se", "8j", 0.2321, 0.1624, 0.7066]], "relaxed_in": "r²SCAN+rVV10", "before_relaxation": {"source": "a calculated one from the Alexandria database", "space_group": "C2/m", "cell": {"a": 7.352, "b": 12.674, "c": 8.222, "beta": 107.63}, "sites": [["K", "4g", 0, 0.1694, 0], ["Sm", "4h", 0, 0.3336, 0.5], ["Np", "2c", 0, 0, 0.5], ["Se", "4i", 0.253, 0, 0.2983], ["Se", "8j", 0.2299, 0.1624, 0.7023]]}}, "notes_on_the_results": {"notes": ["Through its 6 Se, Sm shares edges with 3 Sm and 3 Np. Through its 6 Se, Np shares edges with 6 Sm. That count leaves out K.", "The formation energy is relative to bcc K, rhombohedral Sm (with weak antiferromagnetic 5d moments in r²SCAN+rVV10; another order or stacking of that metal may lie slightly lower), α-Np and trigonal Se.", "Formation energies here have false steps from one lanthanide to the next. The energy above the hull mostly cancels these steps. These calculations overstate the lanthanides' contraction. In our r²SCAN tests against measured cells, insulators' volumes were typically 2% too large with Pr or Nd and 1 to 2% too small with Dy to Tm, against 0.5% too large with Y, La or Lu. Sm's empty 4f level may really lie below the conduction band, and narrow the gap.", "The spins lie 7.3 Å or more apart and hardly couple, so they would be paramagnetic at all but the lowest temperatures.", "Its gap is called direct or indirect in the zone of the magnetic cell, which is twice as large as the crystal's primitive cell and folds its bands. r²SCAN puts the filled 5f levels of neptunium too high and the empty ones too low, so the real gap may be much wider than r²SCAN's.", "The earlier builds can't add it with PAW files that hold 4f electrons in the core. The runs started from the ground state's moments, but not from its filling of the f orbitals, and may have ended in another. The two runs' gaps are 1.33 eV with the coupling and 1.51 eV without it, and the gap that is given adds that change to the ground state's own. The run with the coupling was started afresh, and also from the state without it. The starts ended within 0.1 meV per atom of each other, and the first is given."]}, "run_times": {"relaxation_and_ground_state": ["The learned potential PET-OMat, first guess at the structure, which DFT may not use (11 atoms): 6 s on 4 vCPUs (AMD EPYC).", "Our DFT code, r²SCAN+rVV10 single point, 7 runs (11 atoms, spin-polarised): from 84 s (3×3×3 k-mesh, light settings) to 2.0 min (24 k-points, light settings) on 4 vCPUs (Intel Xeon), summing to 11 min.", "Our DFT code, r²SCAN+rVV10 single point, 8 runs (spin-polarised): from 46 s (22 atoms, 12 k-points, light settings) to 3.8 min (22 atoms, 64 k-points) on 16 vCPUs (Intel Xeon), summing to 11 min.", "Our DFT code, r²SCAN+rVV10 relaxation (11 atoms, 24 k-points, spin-polarised, 6 steps): 1.9 min on 16 vCPUs (Intel Xeon).", "Our DFT code, r²SCAN+rVV10 single point with band energies, 2 runs (22 atoms, 64 k-points, spin-polarised): 2.7 min (bands at 17 k-points) and 8.0 min (bands at 68 k-points) on 16 vCPUs (Intel Xeon).", "Our DFT code, r²SCAN+rVV10 single point with band energies (22 atoms, 12 k-points, bands at 11 k-points, spin-polarised): 51 s on 16 vCPUs (Intel Xeon).", "Our DFT code, r²SCAN+rVV10+SOC single point with band energies, 2 runs (22 atoms, 12 k-points, bands at 11 k-points, with a search for the band edges over many further k-points): 2.2 min and 2.2 min (after an SCF without the coupling) on 16 vCPUs (Intel Xeon).", "Together these used 8.5 vCPU-hours."]}}